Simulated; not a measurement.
{"formula": "Sr3CaO4", "space_group": "Cmmm", "property": "point defect", "of": {"defect": "interstitial Sr"}, "method": {"name": "HSE06 supercell at one k-point, with the atoms held where r²SCAN left them after a search in PBEsol, and corrected for its size", "program": "VASP 6.6.1, with our DFT code for the band gap and the permittivities, and pydefect 0.10.1 for the correction"}, "notes": ["Charges from +2 to 0 were calculated, in a supercell of 48 atoms whose images lie 9.5 Å apart. There, at one mean-value k-point, away from Γ, VASP relaxed seven defect structures with PBEsol, and then, with r²SCAN, the best at each charge that the defect held. A relaxation stops, often at its first step in the second functional, once it is predicted to gain under 4 meV more in the first or 8 meV in the second, and that gain is counted. One that runs out of steps may have up to 50 meV left. The size correction (after Kumagai and Oba) uses a static permittivity of 17.9 to 18.6 by axis.", "Only its likeliest places were calculated, so a lower one may have been missed. Only the nearest neighbours are listed, so longer bonds may be left out.", "The remaining notes are on the crystal's structure and ground state.", "The gap in r²SCAN is typically 20 to 30% too narrow, by our tests."], "caution": "Some of these results are doubtful; see the notes after them.", "structure": {"cell": {"a": 7.181, "b": 10.146, "c": 3.587}, "sites": [["Sr", "2a", 0, 0, 0], ["Sr", "4f", 0.25, 0.25, 0.5], ["Ca", "2b", 0.5, 0, 0], ["O", "4h", 0.2589, 0, 0.5], ["O", "4i", 0, 0.2551, 0]], "relaxed_in": "r²SCAN", "starting_structure": "a calculated one from the Alexandria database"}, "values": {"host_band_gap_eV": 4.81, "stable_charges": null, "transition_levels": [{"charges": "+2/+1", "above_valence_band_eV": null, "below_conduction_band_eV": null}, {"charges": "+1/0", "above_valence_band_eV": null, "below_conduction_band_eV": null}]}, "ground_state": {"method": "r²SCAN", "program": "our DFT code", "energy_above_hull_meV_per_atom": 27, "magnetic_order": "none"}, "notes_on_the_results": {"notes": ["VASP then ran HSE06 on three of the defect's structures and on the perfect cell, with the atoms held. Those are the states that were stable in r²SCAN or might become so, and the hybrid hasn't tested any other charge. The valence-band top is the perfect cell's highest level, moved by r²SCAN's step from its k-point to the true top, and the gap of 4.8 eV is HSE06's by our DFT code.", "As the Fermi level rises through the gap, the defect's charge seems to go from +2 to +1, then 0. (+2/+1) isn't settled: at a charge of +1, the search for a trapped electron found only one that has at most a quarter of its orbital on any one atom, and whose depth this method can't give. Such a carrier can still be a small polaron that one atom shares with its neighbours. By r²SCAN or r²SCAN+rVV10, with the self-interaction taken out, most that we examined had over two thirds of their orbital on seven atoms. (+1/0) isn't settled: at a charge of +1, the search for a trapped electron found only one that has at most a quarter of its orbital on any one atom, and whose depth this method can't give. It isn't known whether the defect can turn negative.", "Counting from the valence-band top, the study from r²SCAN's energies, in the same gap, has (+2/+1) not settled; (+1/0) not settled. Not all of that study's levels are settled.", "At a charge of +2, it has 4 O at 2.25 to 2.29 Å and 2 Ca at 2.72 Å.", "In HSE06 some of the charge is in a band at a charge of +1, so that state is left out.", "These further numbers aren't settled. A state at a charge of +1 isn't counted, since some of the charge is in a band. If it is counted, then by HSE06's own states, at +2, +1 and 0, (+2/+1) lies 0.22 eV below the conduction-band bottom, and (+1/0) lies 0.67 eV inside the conduction band. The energy of an electron in a wide orbital depends on the cell. At its one k-point, the perfect crystal's lowest empty level lies 0.43 eV above the conduction-band bottom, and the electron gains up to 0.17 eV by exchange with itself.", "HSE06 often makes so wide a gap too narrow, by a few tenths of an eV or, in the widest, by over 2 eV, so levels may lie further from one edge or both than is given, and one just inside the true gap may be missed."], "on_the_method": {"known_error": "This sort of defect wasn't checked systematically, but donors' levels deeper than 0.1 eV were 0.3 eV from measured ones on average, and anion vacancies' 0.5 eV."}}, "run_times": {"this_property": ["Our DFT code, r²SCAN single point (8 atoms, 80 k-points): 5 s on 4 vCPUs (AMD EPYC).", "Our DFT code, HSE06 single point with band energies, 2 runs (8 atoms, 54 k-points, bands at 1 k-point): 17 to 18 s each on 16 vCPUs (AMD EPYC).", "Our DFT code, r²SCAN single point with band energies (8 atoms, 128 k-points, bands at 4 k-points): 6 s on 4 vCPUs (AMD EPYC).", "Our DFT code, r²SCAN DFPT Γ-point phonons, permittivity and Born charges with their ground state (8 atoms, 80 k-points, further k-points of its own for the field's response): 9 s on 16 vCPUs (AMD EPYC).", "pydefect, finite-size charge corrections, 12 runs: 2 to 3 s each on 4 vCPUs, summing to 26 s.", "Its runs, timed or not, include those on the perfect crystal, and the semilocal search for the defect's structures."]}}